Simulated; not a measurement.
{"formula": "Hf2MnCo3", "space_group": "R-3m", "property": "relaxed structure and formation energy", "method": {"name": "r²SCAN", "program": "dft", "known_error": "On magnetic metals in our tests, it missed measured formation enthalpies by 0.08 eV per atom and volumes by 2% on average. Its competing phases and elements may have used any of our builds. Put on one zero, their energies agreed within 0.13 meV per atom in nine of ten, but about one magnetic run in fifty ended in another state."}, "notes": ["A learned potential took the relaxation's first steps, and DFT finished it. No distortion of lower symmetry was looked for, except any that an order of spins or orbitals brings, so the crystal may be unstable against one.", "The values with spin–orbit coupling rest on a further run, with no atom moved and the spins started along c. All the others leave it out.", "The hull is built from a list of measured and predicted phases of these elements, in the same method. Most of those were relaxed by a learned potential and then loosely by DFT, which in a few left the potential's cell as it was.", "In our tests the cohesive energies of 22 transition metals missed by 0.4 eV per atom on average, and a compound carries its elements' errors in proportion.", "The states at the Fermi level are averaged over about 0.1 eV.", "The formation energy is relative to hcp Hf, antiferromagnetic δ-Mn (lower in r²SCAN than its usual form) and ferromagnetic fcc Co (lower in r²SCAN than its usual form).", "Our list of phases has no other structure of this formula, so none was compared.", "r²SCAN puts the magnetic metals Cr, Fe and Co too low in energy beside many of their compounds, so one that has been made can seem unstable, most of all where that element is among its competing phases. In our tests, the formation energies of CoSb, Co₂P, Zr₂Co, HfCo₂, FeGe, FeSi and Cr₃Si lay about 0.1 to 0.2 eV per atom above measured ones, but those of Pt's alloys with Cr or Fe (CrPt₃, FePt, FePt₃ and Fe₃Pt) lay about as far below.", "r²SCAN can give a metal moments that are too large, or that the real one lacks, and can choose the wrong order."], "values": {"formation_energy_eV_per_atom": -0.291, "energy_above_hull_meV_per_atom": 72, "cohesive_energy_eV_per_atom": 5.31, "band_gap_eV": 0.0, "states_at_fermi_level_per_eV_per_atom": 0.58, "unenhanced_sommerfeld_coefficient_mJ_per_K2_per_mol_of_atoms": 1.36, "density_g_per_cm3": 11.6, "volume_Å3_per_atom": 14.05, "magnetic_order": "ferromagnetic", "kind_of_order_is_decided_in_this_method": true, "net_moment_μB_per_formula_unit": 5.45, "formation_energy_with_spin_orbit_eV_per_atom": -0.296, "band_gap_with_spin_orbit_eV": 0.0, "states_at_fermi_level_with_spin_orbit_per_eV_per_atom": 0.59, "dimensions_of_bonding": 3, "is_polar": false, "nearest_neighbours_Å": {"Mn–Co": 2.45, "Hf–Co": 2.86}, "neighbours": {"Hf": "9 Co (3 at 2.86 and 6 at 2.89 Å), 3 Mn at 2.90 Å and 4 Hf (1 at 3.00 and 3 at 3.02 Å)", "Mn": "6 Co at 2.45 Å and 6 Hf at 2.90 Å [icosahedron]", "Co": "2 Mn at 2.45 Å, 4 Co at 2.47 Å and 6 Hf (2 at 2.86 and 4 at 2.89 Å) [icosahedron]"}, "lowest_mixture_of_other_formulas": [{"formula": "HfMnCo2", "space_group": "Fm-3m", "share_of_atoms": 0.667, "formation_energy_eV_per_atom": -0.338, "structure_is_by_analogy": true}, {"formula": "HfCo", "space_group": "Pm-3m", "share_of_atoms": 0.333, "formation_energy_eV_per_atom": -0.412, "structure_is_from": "the Materials Project"}], "energy_above_that_mixture_meV_per_atom": 72}, "structure": {"cell": {"a": 4.948, "c": 11.928}, "sites": [["Hf", "6c", 0, 0, 0.3743], ["Mn", "3a", 0, 0, 0], ["Co", "9d", 0.5, 0, 0.5]], "relaxed_in": "r²SCAN", "before_relaxation": {"source": "a calculated one from the Alexandria database", "space_group": "R-3m", "cell": {"a": 4.966, "c": 11.677}, "sites": [["Hf", "6c", 0, 0, 0.3734], ["Mn", "3a", 0, 0, 0], ["Co", "9d", 0.5, 0, 0.5]]}}, "notes_on_the_results": {"notes": ["The relaxed crystal is itself among the listed phases, one from Alexandria."]}, "run_times": {"relaxation_and_ground_state": ["The learned potential PET-OMat, first guess at the structure, which DFT may not use (6 atoms): 9 s on 4 vCPUs (AMD EPYC).", "r²SCAN single point, 2 runs (6 atoms, spin-polarised): 23 s (7×7×7 k-mesh, light settings) and 24 s (5×5×5 k-mesh) on 4 vCPUs (AMD EPYC).", "r²SCAN relaxation, 3 runs (spin-polarised, 7 steps): from 13 s (6 atoms, 8×8×8 k-mesh) to 53 s (12 atoms, 256 k-points) on 16 vCPUs (AMD EPYC), summing to 1.8 min.", "r²SCAN single point, 9 runs: from 9 s (6 atoms, 7×7×7 k-mesh, light settings) to 37 s (12 atoms, 242 k-points, spin-polarised, light settings) on 4 vCPUs (AMD EPYC), summing to 3.0 min.", "r²SCAN single point, 6 runs (12 atoms, spin-polarised): from 16 s (216 k-points, light settings) to 73 s (242 k-points, light settings) on 16 vCPUs (AMD EPYC), summing to 3.8 min.", "r²SCAN single point with band energies (6 atoms, 10×10×10 k-mesh, bands at 278 k-points, spin-polarised): 24 s on 16 vCPUs (AMD EPYC).", "r²SCAN single point with density of states (6 atoms, 6×6×6 k-mesh, 12×12×12 k-mesh for the density of states, spin-polarised): 23 s on 4 vCPUs (AMD EPYC).", "r²SCAN+SOC single point with density of states (6 atoms, 6×6×6 k-mesh, 12×12×12 k-mesh for the density of states): 20 s on 16 vCPUs (AMD EPYC).", "Together these used 2.0 vCPU-hours."]}}